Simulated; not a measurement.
{"formula": "RbNa2B6O10Cl", "space_group": "P2_12_12_1", "property": "orbital make-up of the electronic states", "method": {"name": "r²SCAN, with Löwdin's projections of the states", "program": "our DFT code", "known_error": "In our tests on 61 crystals, our DFT code and VASP agreed within 0.05 eV on a centre and 1 point on a share nine times in ten, but another choice of orbitals often changes a share by 10 to 60% of itself, and typically moves a centre by 0.1 eV, or by 0.3 for an early metal's d and 0.7 for a metal's p."}, "notes": ["Our DFT code projects the states on free atoms' orbitals, made orthogonal by Löwdin's method, and our own script averages over energy, so counts and shares are approximate.", "A shell's centre is the mean energy of the middle 80% of its filled states, over all its element's atoms, and its marks are the means around their 10% and 90% points. Its count includes its share of the bonds, so a formally empty shell has one too.", "What a shell has below the lowest energy that is counted, as in the 2s bands of N, O and F, is left out, so its count can be short.", "Energies are from the valence-band top, and states are counted down to −12 eV, or −17 for Rb 4p. A shell may have gaps between its marks, so its centre is a mean and needn't be a level. Weight in a distant band can pull a mark far out, and the centre too.", "The shares of the highest filled and the lowest empty state are means over any states that are degenerate with them. Those within 0.3 eV can differ, since a flatter band nearby can outweigh that state.", "These states are calculated without spin–orbit coupling, which would split Rb 4p.", "The remaining notes are on the crystal's structure and ground state.", "The gap in r²SCAN is typically 20 to 30% too narrow, by our tests."], "caution": "Some of these results are doubtful; see the notes after them.", "values": {"filled_shells": {"Rb 4p": {"electrons_per_atom": 6.0, "centre_eV": -8.53, "lower_mark_eV": -8.6, "upper_mark_eV": -8.4}, "B 2p": {"electrons_per_atom": 1.1, "centre_eV": -5.26, "lower_mark_eV": -7.6, "upper_mark_eV": -2.5}, "O 2p": {"electrons_per_atom": 4.9, "centre_eV": -3.16, "lower_mark_eV": -7.6, "upper_mark_eV": -0.6}, "Cl 3p": {"electrons_per_atom": 5.8, "centre_eV": -0.41, "lower_mark_eV": -0.6, "upper_mark_eV": -0.2}}, "shares_within_0.3_eV_of_the_valence_band_top_percent": {"O 2p": 58, "Cl 3p": 40, "the rest": 2}, "shares_within_0.3_eV_of_the_conduction_band_bottom_percent": {"O 2p": 2, "B 2p": 1, "the rest": 97}, "shares_of_the_highest_filled_state_percent": {"O 2p": 98, "Cl 3p": 1, "the rest": 1}, "shares_of_the_lowest_empty_state_percent": {"O 2p": 1, "the rest": 99}}, "structure": {"cell": {"a": 8.381, "b": 9.59, "c": 12.731}, "sites": [["Rb", "4a", 0.0233, 0.2447, 0.2644], ["Na", "4a", 0.0435, 0.2825, 0.7592], ["Na", "4a", 0.2426, 0.4958, 0.036], ["B", "4a", 0.0377, 0.2357, 0.9884], ["B", "4a", 0.0438, 0.7602, 0.9779], ["B", "4a", 0.1141, 0.0009, 0.9213], ["B", "4a", 0.1999, 0.0051, 0.7269], ["B", "4a", 0.2131, 0.1367, 0.5591], ["B", "4a", 0.2115, 0.8666, 0.5601], ["O", "4a", 0.0093, 0.1236, 0.9239], ["O", "4a", 0.0091, 0.8774, 0.9202], ["O", "4a", 0.0574, 0.151, 0.5133], ["O", "4a", 0.0651, 0.8439, 0.504], ["O", "4a", 0.174, 0.2459, 0.0471], ["O", "4a", 0.1848, 0.882, 0.6737], ["O", "4a", 0.183, 0.7479, 0.0331], ["O", "4a", 0.2067, 0.1291, 0.6744], ["O", "4a", 0.2128, 0.9985, 0.0208], ["O", "4a", 0.2195, 0.0036, 0.8326], ["Cl", "4a", 0.2415, 0.5156, 0.312]], "relaxed_in": "r²SCAN", "starting_structure": "a measured one from the Crystallography Open Database"}, "ground_state": {"method": "r²SCAN", "program": "our DFT code", "energy_above_hull_meV_per_atom": 1, "magnetic_order": "none"}, "notes_on_the_results": {"notes": ["The highest energy at which Rb 4p holds most of the states is −8.38 eV, with no empty range between that and the next filled states.", "The rest of the states lies in shells that aren't named, such as most elements' outer s, or in no orbital, as between the atoms. At the conduction-band bottom it is so large that the named shells are a poor description. Most metals' empty p shells aren't projected on, so their neighbours' counts and shares take in part of that weight."]}, "run_times": {"this_property": ["Our DFT code, r²SCAN single point with density of states (80 atoms, 3×3×3 k-mesh, 210-point k-mesh for the density of states): 7.9 min on 16 vCPUs (AMD EPYC)."]}}